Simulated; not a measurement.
{"formula": "Zr6FeSb2", "space_group": "P-62m", "property": "phonon-limited electrical resistivity", "method": {"name": "An attempt at harmonic phonons and their coupling to each spin's electrons by linear response in PBEsol, without spin–orbit coupling", "program": "dft", "known_error": "It leaves out magnons and disorder of the spins, and in our tests it gave 0.24 to 0.79 times the measured resistivities of seven magnets that are ordered at 300 K, and Fe's current a polarisation of 21%, against 77% measured in a film (arXiv:2412.20531)."}, "notes": ["It's in PBEsol since the DFT code's linear response in r²SCAN doesn't take magnets.", "The remaining notes are on the crystal's structure and ground state.", "r²SCAN can give a metal moments that are too large, or that the real one lacks, and can choose the wrong order."], "structure": {"cell": {"a": 7.773, "c": 3.699}, "sites": [["Zr", "3f", 0.4039, 0, 0], ["Zr", "3g", 0.7605, 0, 0.5], ["Fe", "1a", 0, 0, 0], ["Sb", "2d", "1/3", "2/3", 0.5]], "relaxed_in": "r²SCAN", "starting_structure": "a calculated one from the Materials Project"}, "values": {"resistivity_300K_microohm_cm": null}, "ground_state": {"method": "r²SCAN", "program": "dft", "energy_above_hull_meV_per_atom": 0, "magnetic_order": "antiferromagnetic"}, "notes_on_the_results": {"notes": ["No value is given. PBEsol loses its moments, so the response would be of another state than the ground state's. Either state may be the real one."]}, "run_times": {"this_property": ["PBEsol single point, 2 runs (18 atoms): 57 s (24 k-points, spin-polarised) and 75 s (240 k-points) on 4 vCPUs (AMD EPYC).", "PBEsol single point (18 atoms, 240 k-points, spin-polarised): 36 s on 16 vCPUs (AMD EPYC).", "PBEsol relaxation (18 atoms, 120 k-points, 6 steps): 29 s on 16 vCPUs (AMD EPYC).", "Together these used 26 vCPU-minutes."]}}